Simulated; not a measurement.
{"material": "amorphous Zn₃₅In₂₂Si₂₂Sn₂₁ oxide", "family": "amorphous oxide semiconductors", "design": {"base": "Zn", "second": "Si", "second_percent": 22, "third": "Sn", "third_percent": 21, "fourth": "In", "fourth_percent": 22}, "nominal_atomic_percent": {"In": 8.66, "O": 60.63, "Si": 8.66, "Sn": 8.27, "Zn": 13.78}, "method": "One cell of this glass, which learned potentials quenched from the melt and DFT then relaxed. One cell's values scatter about the glass's. Springs kept the hot anions from pairing. So fast a quench leaves more disorder than a real glass has, and the composition may really crystallise or unmix. VASP then calculated the cells in r²SCAN+rVV10 at one k-point, without spin. A cell counts as relaxed if no force is over 0.15 eV/Å. A learned potential proposes how the ions follow a strain or a field, and directions in which it slides are pinned. That can leave one cell's modulus a fifth too high. The moduli are Voigt's averages, an upper bound. Neighbours are counted within 1.32 times the cation's usual distance to its three nearest anions, and their means are over the cations. The mean bond length averages each kind of bond's median. The formation energy is from the elements' crystals and molecules, whose runs had their own cutoff and k-meshes, with no correction. The electrons' responses are plain r²SCAN's. ε∞ is from our DFT code, by perturbation theory on a 3×3×3 mesh, with the cells as VASP had relaxed them. The ions' part of κ is VASP's, with Born charges from a finite field at one k-point. The spectrum is VASP's, of independent electrons on a 3×3×3 mesh, with the empty bands raised by HSE06's shift. Tauc's line is fitted where α is 30,000 to 200,000 per cm, and no gap is given where it ends well below the cells' lowest transitions. The index is at 633 nm, from our DFT code's ε∞, with that spectrum's dispersion.", "check_against_measurements": {"summary": "Against measurements on dense films and bulk glasses of oxides and oxynitrides, this method's mean error, and its root-mean-square error in a change, were: density 1% low and 5% (45 cases); Young's modulus 18% low and 21% (29 cases); index 1% high and 3% (34 cases); dielectric constant κ 3% low and 37% (76 cases); Tauc gap 13% low and 23% (31 cases, and 1 with no value). Over amorphous materials of all sorts, they were 1% high and 2% for 50 bond lengths, and 1% high and 13% for 53 coordination numbers. No formation energy or thermal conductivity was compared. Those cases had ε∞ from VASP's finite field at one k-point, so the index and κ with our DFT code's ε∞ haven't been compared with measurements.", "properties": {"density": {"bar": "met", "least_change_taken_as_resolved": "12%"}, "Young's modulus": {"bar": "missed, with an error in a change of 21% (23% among films), against a bar of 11% and 64% for predicting no change", "least_change_taken_as_resolved": "26%"}, "refractive index": {"bar": "missed, with an error in a change of 4.1% among films, against a bar of 3.5% and 19% for predicting no change", "least_change_taken_as_resolved": "7%"}, "dielectric constant κ": {"bar": "missed, with an error in a change of 37% (45% among films), against a bar of 15% and 90% for predicting no change", "least_change_taken_as_resolved": "57%"}, "mean bond length": {"bar": "missed, with an error in a change of 2.7% among films, against a bar of 2% and 22% for predicting no change", "least_change_taken_as_resolved": "4%"}, "mean coordination number": {"bar": "missed, with an error in a change of 13% (15% among films), against a bar of 10% and 69% for predicting no change", "least_change_taken_as_resolved": "17%"}}}, "atoms_in_the_cell": {"In": 8, "O": 60, "Si": 9, "Sn": 8, "Zn": 14}, "density_g_per_cm3": 5.498, "youngs_modulus_gpa": 111.103, "mean_coordination": 4.974, "mean_bond_length_angstrom": 1.987, "formation_energy_ev_per_atom": -2.025, "static_dielectric_constant": 13.267, "refractive_index": 1.98, "bulk_modulus_gpa": 105.794, "shear_modulus_gpa": 41.927, "electronic_dielectric_constant": 3.774, "hse06_gap_between_levels_at_gamma_ev": 2.559, "failures": [], "structure_from_the_learned_potential": {"cubic_cell_side_angstrom": 10.674, "positions_angstrom": {"In": [[3.972, 5.396, 9.179], [7.438, 1.913, 8.265], [2.674, 0.443, 1.997], [5.132, 1.255, 4.834], [2.825, 9.815, 4.818], [5.779, 6.092, 1.477], [7.213, 6.665, 8.738], [0.871, 5.586, 0.885]], "O": [[4.714, 10.031, 5.978], [3.288, 3.489, 8.268], [0.321, 0.646, 1.638], [1.75, 7.493, 0.594], [3.645, 1.042, 8.553], [0.562, 1.498, 9.655], [9.595, 9.142, 5.867], [9.374, 10.505, 10.519], [2.714, 4.886, 0.109], [8.074, 6.016, 6.751], [2.901, 5.381, 5.742], [1.455, 6.122, 2.894], [2.287, 6.046, 8.105], [6.741, 1.222, 10.279], [6.901, 4.293, 1.452], [6.677, 8.189, 7.046], [1.806, 9.211, 2.903], [3.9, 7.711, 6.97], [4.093, 0.15, 3.451], [3.053, 3.278, 3.648], [7.387, 6.722, 2.637], [8.756, 5.526, 9.47], [9.565, 5.552, 1.692], [6.849, 9.461, 1.089], [5.695, 2.554, 7.414], [3.636, 1.99, 6.025], [3.372, 8.68, 9.528], [8.45, 4.419, 3.896], [1.522, 10.004, 10.646], [10.571, 5.046, 6.015], [10.631, 3.724, 0.276], [9.729, 1.326, 5.567], [1.229, 2.796, 5.866], [5.718, 6.099, 5.137], [5.755, 5.237, 8.031], [0.366, 3.283, 3.629], [0.219, 3.72, 8.265], [4.389, 0.23, 0.53], [4.649, 2.898, 0.198], [3.725, 7.94, 4.286], [1.866, 10.116, 6.678], [7.608, 0.045, 7.272], [5.814, 3.525, 4.532], [1.601, 0.978, 4.081], [8.696, 2.171, 1.962], [1.39, 7.482, 5.963], [7.182, 1.329, 4.462], [4.585, 8.075, 1.649], [0.701, 8.274, 8.884], [8.022, 8.578, 9.083], [2.214, 2.273, 1.137], [7.046, 8.892, 4.636], [4.093, 5.548, 2.499], [6.127, 1.522, 2.022], [8.818, 2.659, 9.555], [5.568, 6.863, 10.191], [9.501, 6.876, 4.057], [8.826, 10.088, 3.007], [5.666, 9.766, 8.858], [8.15, 3.341, 6.634]], "Si": [[5.413, 1.535, 0.526], [4.089, 2.234, 7.548], [7.061, 9.38, 8.097], [1.809, 8.513, 9.976], [8.748, 5.889, 3.037], [2.659, 6.719, 6.657], [1.759, 2.595, 4.295], [0.22, 0.282, 0.045], [10.407, 2.918, 9.538]], "Sn": [[5.114, 9.008, 10.638], [9.779, 3.366, 5.327], [8.001, 0.44, 1.158], [6.578, 4.645, 6.264], [2.91, 7.409, 2.507], [7.143, 3.005, 3.02], [5.328, 8.072, 5.552], [8.346, 10.535, 5.157]], "Zn": [[4.167, 4.875, 4.37], [1.768, 4.255, 7.129], [0.639, 6.25, 4.643], [0.412, 8.773, 7.098], [9.586, 5.17, 7.769], [7.324, 8.658, 2.757], [0.035, 2.564, 1.884], [3.367, 3.808, 1.657], [3.756, 9.854, 7.82], [0.009, 9.791, 2.915], [8.494, 4.412, 0.312], [8.485, 7.532, 5.648], [2.872, 2.283, 9.969], [0.835, 0.899, 6.211]]}}, "structure_relaxed_by_dft": {"cubic_cell_side_angstrom": 10.647, "positions_angstrom": {"In": [[3.957, 5.39, 9.152], [7.408, 1.91, 8.239], [2.665, 0.433, 1.993], [5.106, 1.259, 4.804], [2.808, 9.771, 4.817], [5.762, 6.071, 1.461], [7.213, 6.647, 8.728], [0.848, 5.584, 0.865]], "O": [[4.707, 10.016, 5.961], [3.272, 3.49, 8.242], [0.315, 0.629, 1.633], [1.738, 7.477, 0.596], [3.64, 1.044, 8.533], [0.565, 1.488, 9.619], [9.581, 9.124, 5.842], [9.338, 10.484, 10.482], [2.697, 4.89, 0.101], [8.064, 5.996, 6.744], [2.913, 5.363, 5.727], [1.452, 6.08, 2.876], [2.268, 6.045, 8.08], [6.718, 1.229, 10.25], [6.871, 4.276, 1.455], [6.674, 8.163, 7.032], [1.791, 9.163, 2.902], [3.908, 7.692, 6.958], [4.085, 0.126, 3.435], [3.064, 3.241, 3.642], [7.354, 6.702, 2.634], [8.758, 5.516, 9.466], [9.534, 5.536, 1.687], [6.826, 9.441, 1.081], [5.676, 2.553, 7.363], [3.603, 1.987, 5.994], [3.365, 8.643, 9.496], [8.431, 4.417, 3.896], [1.521, 9.973, 10.606], [10.563, 5.048, 5.995], [10.619, 3.712, 0.27], [9.694, 1.325, 5.57], [1.213, 2.777, 5.868], [5.722, 6.088, 5.132], [5.75, 5.211, 8.029], [0.377, 3.265, 3.629], [0.213, 3.7, 8.23], [4.363, 0.236, 0.526], [4.627, 2.911, 0.193], [3.728, 7.907, 4.275], [1.866, 10.089, 6.687], [7.595, 0.045, 7.244], [5.794, 3.525, 4.525], [1.595, 0.951, 4.079], [8.68, 2.181, 1.955], [1.411, 7.49, 5.912], [7.163, 1.342, 4.453], [4.567, 8.052, 1.64], [0.678, 8.239, 8.86], [8.03, 8.561, 9.065], [2.198, 2.262, 1.143], [7.032, 8.881, 4.627], [4.086, 5.528, 2.495], [6.099, 1.527, 2.022], [8.788, 2.649, 9.541], [5.568, 6.861, 10.161], [9.477, 6.885, 4.039], [8.795, 10.072, 2.998], [5.662, 9.749, 8.835], [8.136, 3.334, 6.627]], "Si": [[5.386, 1.543, 0.523], [4.067, 2.234, 7.516], [7.06, 9.357, 8.082], [1.801, 8.48, 9.943], [8.722, 5.881, 3.032], [2.662, 6.708, 6.631], [1.768, 2.57, 4.305], [0.217, 0.272, 0.038], [10.379, 2.909, 9.51]], "Sn": [[5.101, 8.992, 10.609], [9.762, 3.362, 5.32], [7.978, 0.447, 1.159], [6.562, 4.629, 6.258], [2.902, 7.376, 2.502], [7.126, 2.999, 3.018], [5.325, 8.059, 5.536], [8.32, 10.515, 5.142]], "Zn": [[4.169, 4.852, 4.355], [1.756, 4.252, 7.103], [0.634, 6.243, 4.612], [0.405, 8.742, 7.078], [9.574, 5.163, 7.751], [7.299, 8.635, 2.746], [0.071, 2.557, 1.878], [3.346, 3.807, 1.654], [3.74, 9.83, 7.798], [0.003, 9.758, 2.925], [8.463, 4.369, 0.313], [8.457, 7.515, 5.636], [2.845, 2.283, 9.943], [0.812, 0.883, 6.227]]}}, "run_times": ["r²SCAN response to a field in our DFT code, 4 runs (97 to 102 atoms): 25 to 31 s each on one H100."]}